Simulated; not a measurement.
{"formula": "La6SiSb2Te3", "space_group": "C2/m", "property": "Mössbauer parameters", "of": {"nucleus": "121Sb"}, "method": {"name": "r²SCAN+rVV10", "program": "dft", "known_error": "In our tests its isomer shifts missed 16 measured ones by 0.5 mm/s on average, and its quadrupole couplings missed 83 measured ones of various elements, three of them Sb's, by 10% in the median."}, "notes": ["The parameters are for atoms at rest. Velocities are for the γ ray of 37.13 keV. The coupling is eQVzz, for the ground level's tabulated quadrupole moment Q of −543 mb (Stone, IAEA, INDC(NDS)-0833, 2021).", "The isomer shift is against InSb, from the density at the nucleus by a straight line that is fitted to the measured shifts of 16 sites. In our tests that line put InSb itself at +0.47 mm/s, and not at zero. How well it ranks similar crystals hasn't been tested.", "Spin–orbit coupling is left out, which can move the gradients at and beside Sb and Te. In our tests it moved some heavy elements' by next to nothing, and Bi's in Bi₂Se₃ by over half."], "values": {"sites": {"Sb": {"isomer_shift_mm_per_s": 1.17, "quadrupole_coupling_mm_per_s": -0.77, "Vzz_1e21_V_per_m2": 1.76, "asymmetry": 0.17, "Vzz_axis": "at 55° to its shortest bond (to La)"}}}, "structure": {"cell": {"a": 19.926, "b": 4.551, "c": 9.17, "beta": 103.49}, "sites": [["La", "4i", 0.1573, 0, 0.0829], ["La", "4i", 0.1677, 0, 0.579], ["La", "4i", 0.4996, 0, 0.7715], ["Si", "2a", 0, 0, 0], ["Sb", "4i", 0.3335, 0, 0.6661], ["Te", "2c", 0, 0, 0.5], ["Te", "4i", 0.3305, 0, 0.1656]], "relaxed_in": "r²SCAN+rVV10", "starting_structure": "a calculated one from the Alexandria database"}, "ground_state": {"method": "r²SCAN+rVV10", "program": "dft", "energy_above_hull_meV_per_atom": 7, "magnetic_order": "none"}, "notes_on_the_results": {"notes": ["By Löwdin's projections, Sb's valence shell holds 1.52 s and 3.90 p electrons, of which the p orbital along the axis of Vzz holds 1.31 electrons, and the two across it 1.29 each on average. These counts move charge from anions to cations, so they compare only between sites with like neighbours, and to about 0.03 electron. In our tests an imbalance of under 0.2 electron followed the gradient poorly. In a few test crystals an s electron was worth about −19 mm/s of shift, and a p electron +1."]}, "run_times": {"this_property": ["r²SCAN+rVV10 single point with electric field gradients, 2 runs (12 atoms): 21 s (240 k-points) and 29 s (525 k-points) on 16 vCPUs (AMD EPYC).", "r²SCAN+rVV10 single point (12 atoms, 240 k-points): 37 s on 16 vCPUs (AMD EPYC).", "Together these used 23 vCPU-minutes."]}}